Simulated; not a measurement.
{"formula": "K3Na8Fe(NO3)2(SO4)6·6H2O", "space_group": "R-3", "property": "Bader charges", "method": {"name": "r²SCAN+U+rVV10 (U = 2.5 eV on Fe), with Bader's analysis of the density", "program": "our DFT code", "known_error": "In our tests on over 100 crystals, our DFT code's and VASP's mean charges of an element differed by 0.01 e in the median, and by about 0.3 e at most, in perchlorates, where our DFT code's match a calculation with all the electrons."}, "notes": ["Sites are numbered by element in the order of the structure's list, and are given only where an element's atoms differ by 0.05 e or more.", "A Bader charge is not an oxidation state: in a salt it's usually smaller, and in an alloy it also counts how the atoms share the space.", "Our own script averages the atoms' charges, and gives any maximum of the density on a bond between two like atoms of a non-metal or metalloid to those atoms.", "The remaining notes are on the crystal's structure and ground state.", "In our tests on oxides, the gap in r²SCAN with a U missed measured ones by 0.5 eV on average, and was about as often too wide as too narrow.", "r²SCAN+U+rVV10 can choose the wrong magnetic order, or give one to a crystal that really has none."], "caution": "The crystal's structure or ground state is in some doubt; see the notes after the results.", "structure": {"cell": {"a": 10.745, "c": 24.734}, "sites": [["K", "9d", 0.5, 0, 0.5], ["Na", "6c", 0, 0, 0.3728], ["Na", "18f", 0.0251, 0.5031, 0.7423], ["Fe", "3b", 0, 0, 0.5], ["N", "6c", 0, 0, 0.0723], ["H", "18f", 0.0293, 0.7938, 0.693], ["H", "18f", 0.0612, 0.229, 0.6939], ["S", "18f", 0.0104, 0.498, 0.1109], ["O", "18f", 0.0045, 0.3924, 0.9193], ["O", "18f", 0.0281, 0.7439, 0.2522], ["O", "18f", 0.0554, 0.5251, 0.8354], ["O", "18f", 0.0465, 0.1631, 0.4496], ["O", "18f", 0.0638, 0.1348, 0.9279], ["O", "18f", 0.093, 0.8728, 0.6691]], "relaxed_in": "r²SCAN+U+rVV10 (U = 2.5 eV on Fe)", "starting_structure": "a measured one from the Crystallography Open Database"}, "values": {"mean_charges_e": {"K": 0.89, "Na": 0.9, "Fe": 2.04, "N": 0.88, "H": 0.63, "S": 4.08, "O": -1.27}, "charges_of_unlike_sites_e": {"O1": -1.44, "O2": -1.44, "O3": -1.45, "O4": -1.41, "O5": -0.59, "O6": -1.29}, "mean_basin_volumes_Å3": {"K": 19.2, "Na": 8.4, "Fe": 7.5, "N": 6.1, "H": 1.9, "S": 3.5, "O": 16.9}}, "ground_state": {"method": "r²SCAN+U+rVV10", "program": "our DFT code", "energy_above_hull_meV_per_atom": 0, "magnetic_order": "ferromagnetic", "kind_of_order_is_decided_in_this_method": false}, "notes_on_the_results": {"notes": ["The basins leave out 3% of the cell, where the density is under 0.001 electrons per bohr³.", "The remaining notes are on the crystal's structure and ground state.", "The magnetic order is undecided, since the lowest states are too close to rank with confidence. The spins lie 10.3 Å or more apart and hardly couple, so they would be paramagnetic at all but the lowest temperatures."]}, "run_times": {"this_property": ["Our DFT code, r²SCAN+U+rVV10 single point with Bader charges (68 atoms, 4×4×4 k-mesh, spin-polarised): 2.4 min on 16 vCPUs (AMD EPYC)."]}}